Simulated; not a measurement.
{"formula": "La3B2N5", "space_group": "P2_1/c", "property": "vacancy", "of": {"defect": "N vacancy", "site": ["N", "4e", 0.0549, 0.236, 0.8777], "charge": 0}, "method": {"name": "r²SCAN supercell, relaxed in a fixed cell", "program": "dft", "known_error": "In 25 pure metals the vacancy's energy was 0.3 eV from the measured one on average and up to 1.1 eV off, and five vacancies other than O's in compounds with a gap were 0.2 to 1.1 eV too low; no alloy or metallic compound was checked, and of magnetic compounds only two oxides, whose O vacancies were 0.3 and 0.9 eV too high."}, "notes": ["It is in a supercell of 160 atoms that repeats every 12.3 Å.", "In the compound the chemical potential of N is at most its element's, and wherever it is lower, the vacancy costs less by as much.", "This functional tends to spread electrons that may really be localised, with a distortion and a deep level, and no starting structure was made to localise a single one.", "Only the neutral defect was calculated, though in a crystal with a gap a charged one may cost less.", "An element's sites are numbered in the order in which the structure lists them.", "The remaining notes are on the crystal's structure and ground state.", "The gap in r²SCAN is typically 20 to 30% too narrow, by our tests."], "caution": "Some of these results are doubtful; see the notes after them.", "structure": {"cell": {"a": 9.688, "b": 14.803, "c": 7.646, "beta": 89.97}, "sites": [["La", "4e", 0.005, 0.1101, 0.1235], ["La", "4e", 0.0112, 0.1121, 0.6296], ["La", "4e", 0.2991, 0.1931, 0.8783], ["La", "4e", 0.3177, 0.5341, 0.138], ["La", "4e", 0.3257, 0.5304, 0.6171], ["La", "4e", 0.3269, 0.7469, 0.8764], ["B", "4e", 0.0944, 0.748, 0.624], ["B", "4e", 0.2305, 0.1055, 0.3761], ["B", "4e", 0.4395, 0.1421, 0.5341], ["B", "4e", 0.4403, 0.1459, 0.2215], ["N", "4e", 0.0549, 0.236, 0.8777], ["N", "4e", 0.1384, 0.0292, 0.3758], ["N", "4e", 0.1572, 0.0208, 0.8686], ["N", "4e", 0.1615, 0.6624, 0.1214], ["N", "4e", 0.1845, 0.6674, 0.6278], ["N", "4e", 0.2869, 0.1385, 0.5454], ["N", "4e", 0.2878, 0.1407, 0.2092], ["N", "4e", 0.4757, 0.6015, 0.837], ["N", "4e", 0.4737, 0.6092, 0.4105], ["N", "4e", 0.4942, 0.6857, 0.1207]], "relaxed_in": "r²SCAN", "starting_structure": "a measured one from the Crystallography Open Database"}, "values": {"formation_energy_with_its_atom_put_in_its_element_eV": 3.13, "the_same_with_no_atom_moved_eV": 3.6, "element_as": "N₂ molecules", "change_of_net_moment_muB": null}, "ground_state": {"method": "r²SCAN", "program": "dft", "energy_above_hull_meV_per_atom": 0, "magnetic_order": "none"}, "notes_on_the_results": {"notes": ["Of the sites that DFT relaxed, the cheapest is N1.", "Relaxing moves the nearest atom, B, by 0.04 Å outwards.", "It has no moment in this cell, where both spins share an odd number of electrons equally, though a lone vacancy would have at least one unpaired. The crystal's gap in r²SCAN is 1.44 eV, and the vacancy leaves 2.0 electrons in it, about 0.8 eV above the valence band, and 1.0 electrons in the conduction band or near it. Electrons or holes crowd the band of so small a cell, and an estimate of that, 0.07 eV, has been taken off the energy. Even so, the vacancy's energy can lie 0.5 eV from a lone one's.", "A learned potential (PET-OMat) gave DFT its first guesses, and found no other low minimum by pushing the atoms around this vacancy. Also relaxed: N3, 0.07 eV higher (its largest move is La's 0.21 Å and its highest filled level lies about 1.5 eV above the valence band); N2 from its first guess, 0.10 eV higher (its largest move is B's 1.01 Å, its shortest new contact is B–N at 1.51 Å and its highest filled level lies about 1.5 eV above the valence band); N10, 0.14 eV higher (its largest move is B's 0.33 Å, its shortest new contact is B–B at 1.84 Å and its highest filled level lies about 0.9 eV above the valence band); N8, 0.22 eV higher; N4, 0.34 eV higher; N5, 0.43 eV higher; N2 from the undistorted crystal, 0.71 eV higher. Further sites were relaxed only with that potential, which puts N9, N6 and N7 higher, though it can misrank them."]}, "run_times": {"this_property": ["Choice of a supercell: 1 s on 16 vCPUs (Intel Xeon).", "The learned potential PET-OMat, relaxations of a supercell with a vacancy (159 atoms, 10 defect positions): 3.2 min on 16 vCPUs (Intel Xeon).", "r²SCAN relaxation in a fixed cell, 15 runs (4 k-points): from 78 s (160 atoms, 6 steps) to 3.7 min (159 atoms, spin-polarised, 9 steps) on 16 vCPUs (AMD EPYC), summing to 34 min.", "r²SCAN single point, 33 runs: from 23 s (80 atoms, 8 k-points) to 7.3 min (159 atoms, 4 k-points, spin-polarised) on 16 vCPUs (AMD EPYC), summing to 70 min.", "Together these used 29 vCPU-hours.", "Its runs, timed or not, include those on the perfect crystal, but not any shared ones behind its element's energy."]}}